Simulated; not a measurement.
{"formula": "YFe12B6", "space_group": "R-3m", "property": "electric field gradients and quadrupole couplings", "method": {"name": "r²SCAN", "program": "dft", "known_error": "In our tests on 74 crystals, none a known magnet or with a U, 83 quadrupole couplings lay typically 10% from the measured ones, but small ones can be far off, and in four salts with nearly degenerate d orbitals Fe's Mössbauer splittings were mostly 1.6 to 3 times too large."}, "notes": ["The gradients are for atoms at rest. Vzz is the tensor's principal value of largest size. A coupling is the size of eQVzz/h, for the isotope's tabulated quadrupole moment Q (Stone, IAEA, INDC(NDS)-0833, 2021). A site's number counts its element's sites in the structure's order.", "The gradients are those of the magnetic state, whose order, uneven filling of the orbitals or slight distortion can give a site a gradient or an asymmetry that the structure's symmetry forbids. Where it makes a site's atoms differ, the largest is given. An NQR line leaves out the hyperfine field of that order, which would split it.", "The remaining notes are on the crystal's structure and ground state.", "r²SCAN puts the magnetic metals Cr, Fe and Co too low in energy beside many of their compounds, so one that has been made can seem unstable, most of all where that element is among its competing phases.", "r²SCAN can give a metal moments that are too large, or that the real one lacks, and can choose the wrong order."], "caution": "Some of these results are doubtful; see the notes after them.", "values": {"sites": {"Y": {"Vzz_1e21_V_per_m2": -6.04, "asymmetry": 0.0}, "Fe1": {"Vzz_1e21_V_per_m2": 3.94, "asymmetry": 0.31}, "Fe2": {"Vzz_1e21_V_per_m2": 1.79, "asymmetry": 0.67}, "B": {"Vzz_1e21_V_per_m2": 0.94, "asymmetry": 0.52, "Vzz_axis": "at 71° to its shortest bond (to Fe)", "isotope": "11B", "quadrupole_coupling_size_MHz": 0.925, "highest_NQR_line_MHz": 0.483}}}, "structure": {"cell": {"a": 9.622, "c": 7.418}, "sites": [["Y", "3a", 0, 0, 0], ["Fe", "18g", 0.3749, 0, 0.5], ["Fe", "18h", 0.0892, 0.9108, 0.3593], ["B", "18h", 0.1548, 0.8452, 0.6083]], "relaxed_in": "r²SCAN", "starting_structure": "a calculated one from the Alexandria database"}, "ground_state": {"method": "r²SCAN", "program": "dft", "energy_above_hull_meV_per_atom": 73, "magnetic_order": "ferromagnetic"}, "notes_on_the_results": {"notes": ["By Löwdin's projections, B's p orbital along the axis of Vzz holds 0.93 electrons, and the two across it 1.00 each on average. These counts move charge from anions to cations, so they compare only between sites with like neighbours, and to about 0.03 electron. In our tests an imbalance of under 0.2 electron followed the gradient poorly.", "At Y, Fe1 and Fe2, a coarser mesh of k-points may change the gradient by up to a quarter, or by 0.04 × 10²¹ V/m² where it is small."]}, "run_times": {"this_property": ["r²SCAN single point with electric field gradients, 2 runs (19 atoms, spin-polarised): 69 s (400 k-points) and 2.3 min (11×11×11 k-mesh) on 16 vCPUs (Intel Xeon).", "r²SCAN single point (19 atoms, 400 k-points, spin-polarised): 91 s on 16 vCPUs (Intel Xeon).", "Together these used 79 vCPU-minutes."]}}